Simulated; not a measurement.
{"formula": "Mg3PtSn", "space_group": "C2/m", "property": "relaxed structure and formation energy", "method": {"name": "r²SCAN", "program": "our DFT code", "known_error": "On alloys and other crystals with few anions or none in our tests, it missed measured formation enthalpies by 0.05 eV per atom and volumes by 1.5% on average. Its competing phases and elements may have used any of our builds. Put on one zero, their energies agreed within 0.13 meV per atom in nine of ten, but about one magnetic run in fifty ended in another state."}, "notes": ["A learned potential took the relaxation's first steps, and DFT finished it. No distortion of lower symmetry was looked for, except any that an order of spins or orbitals brings, so the crystal may be unstable against one.", "The values with spin–orbit coupling rest on a further run, with no atom moved. All the others leave it out. In our tests on six compounds, our DFT code and VASP differed by 0.01 eV per atom on average in the coupling's effect on the formation energy.", "The hull is built from a list of measured and predicted phases of these elements, in the same method. Most of those were relaxed by a learned potential and then loosely by DFT, which in a few left the potential's cell as it was.", "In our tests the cohesive energies of 22 transition metals missed by 0.4 eV per atom on average, and a compound carries its elements' errors in proportion.", "The states at the Fermi level are averaged over about 0.1 eV.", "A label such as Mg1 counts that element's sites, in the structure's order.", "The formation energy is relative to hcp Mg, fcc Pt and grey Sn.", "Our list of phases has no other structure of this formula, so none was compared.", "r²SCAN puts grey tin, the reference for Sn, about 0.1 eV per atom too far below white tin, the metal (against the real difference in Mehl et al., arXiv:2010.07168). So a metal's formation energy can be about 0.1 eV too high for each Sn atom, as our fit to measured intermetallics also finds, with a wide scatter. That changes its energy above the hull only where elemental Sn is a competing phase."], "structure": {"cell": {"a": 10.339, "b": 4.492, "c": 8.946, "beta": 90.99}, "sites": [["Mg", "4i", 0.1042, 0, 0.1363], ["Mg", "4i", 0.1167, 0, 0.6112], ["Mg", "4i", 0.3921, 0, 0.1342], ["Pt", "4i", 0.2414, 0, 0.8808], ["Sn", "4i", 0.3983, 0, 0.631]], "relaxed_in": "r²SCAN", "before_relaxation": {"source": "a calculated one from the Alexandria database", "space_group": "C2/m", "cell": {"a": 10.44, "b": 4.518, "c": 8.996, "beta": 91.13}, "sites": [["Mg", "4i", 0.1052, 0, 0.1363], ["Mg", "4i", 0.1143, 0, 0.6129], ["Mg", "4i", 0.3933, 0, 0.1351], ["Pt", "4i", 0.2413, 0, 0.8805], ["Sn", "4i", 0.3964, 0, 0.6285]]}}, "values": {"formation_energy_eV_per_atom": -0.465, "energy_above_hull_meV_per_atom": 81, "cohesive_energy_eV_per_atom": 3.28, "band_gap_eV": 0.0, "states_at_fermi_level_per_eV_per_atom": 0.32, "unenhanced_sommerfeld_coefficient_mJ_per_K2_per_mol_of_atoms": 0.75, "density_g_per_cm3": 6.18, "volume_Å3_per_atom": 20.77, "magnetic_order": "none", "formation_energy_with_spin_orbit_eV_per_atom": -0.45, "band_gap_with_spin_orbit_eV": 0.0, "states_at_fermi_level_with_spin_orbit_per_eV_per_atom": 0.32, "dimensions_of_bonding": 3, "is_polar": false, "nearest_neighbours_Å": {"Mg–Pt": 2.64, "Pt–Sn": 2.78}, "neighbours": {"Mg1": "3 Pt (1 at 2.71 and 2 at 2.76 Å), 7 Mg at 2.98 to 3.30 Å and 2 Sn at 3.06 Å", "Mg2": "1 Pt at 2.71 Å, 5 Sn (1 at 2.91, 2 at 3.12 and 2 at 3.19 Å) and 4 Mg (1 at 3.10, 2 at 3.20 and 1 at 3.24 Å)", "Mg3": "3 Pt (2 at 2.64 and 1 at 2.73 Å), 8 Mg at 2.98 to 3.30 Å and 1 Sn at 2.99 Å", "Pt": "7 Mg at 2.64 to 2.76 Å, 1 Sn at 2.78 Å and 2 Pt at 3.10 Å", "Sn": "1 Pt at 2.78 Å, 8 Mg at 2.91 to 3.19 Å and 1 Sn at 3.18 Å"}, "lowest_mixture_of_other_formulas": [{"formula": "Mg2PtSn", "space_group": "Cmc2_1", "share_of_atoms": 0.4, "formation_energy_eV_per_atom": -0.617, "structure_is_by_analogy": true}, {"formula": "Mg2Pt", "space_group": "I4/mcm", "share_of_atoms": 0.3, "formation_energy_eV_per_atom": -0.739, "structure_is_from": "the Materials Project"}, {"formula": "Mg2Sn", "space_group": "Fm-3m", "share_of_atoms": 0.3, "formation_energy_eV_per_atom": -0.26, "structure_is_from": "the Materials Project"}], "energy_above_that_mixture_meV_per_atom": 81}, "notes_on_the_results": {"notes": ["No moments survive from a start with parallel spins."]}, "run_times": {"relaxation_and_ground_state": ["The learned potential PET-MAD, first guess at the structure, which DFT may not use (10 atoms): 15 s on 4 vCPUs (AMD EPYC).", "Our DFT code, r²SCAN single point, 2 runs (10 atoms): 9 s (160 k-points, light settings) and 13 s (48 k-points, spin-polarised) on 4 vCPUs (Intel Xeon).", "Our DFT code, r²SCAN single point, 2 runs (10 atoms): 8 s (160 k-points, spin-polarised, light settings) and 10 s (432 k-points) on 16 vCPUs (AMD EPYC).", "Our DFT code, r²SCAN relaxation, 2 runs (10 atoms): 15 s (243 k-points, 6 steps) and 15 s (432 k-points, 4 steps) on 16 vCPUs (AMD EPYC).", "Our DFT code, r²SCAN single point with band energies (10 atoms, 240 k-points, bands at 282 k-points): 12 s on 16 vCPUs (AMD EPYC).", "Our DFT code, r²SCAN single point with density of states (10 atoms, 108 k-points, 864-point k-mesh for the density of states): 9 s on 16 vCPUs (AMD EPYC).", "Our DFT code, r²SCAN+SOC single point with density of states (10 atoms, 108 k-points, 864-point k-mesh for the density of states): 32 s on 16 vCPUs (AMD EPYC).", "Together these used 29 vCPU-minutes."]}}